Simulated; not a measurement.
{"formula": "Zr4Bi3", "space_group": "I-43d", "property": "plasma frequency and Fermi velocity", "method": {"name": "r²SCAN", "program": "The DFT code and BoltzTraP2 26.3.1", "known_error": "In our tests on 28 metals, its plasma frequencies missed the measured ones by 13% in the median and were mostly too high, most of all in the magnets Fe and FeSn, at 1.7 and 2.6 times the measured."}, "notes": ["BoltzTraP2 interpolated the bands from 72 irreducible k-points. The sums over the Fermi surface are at 300 K, without spin–orbit coupling. The plasma frequency is Drude's, unscreened. All electrons are taken to have one mean free path λ, which isn't calculated. Correlations that make electrons heavier are left out."], "values": {"plasma_frequency_eV": 2.31, "rms_fermi_velocity_1e5_m_per_s": 2.57, "resistivity_times_mean_free_path_1e-16_ohm_m2": 25.2}, "structure": {"cell": {"a": 8.825}, "sites": [["Zr", "16c", 0.0801, 0.0801, 0.0801], ["Bi", "12a", 0.375, 0, 0.25]], "relaxed_in": "r²SCAN", "starting_structure": "a calculated one, made by putting other elements into a structure from the Materials Project or the Crystallography Open Database and relaxing it with the learned potential PET-OMat"}, "ground_state": {"method": "r²SCAN", "program": "dft", "energy_above_hull_meV_per_atom": 46, "magnetic_order": "none"}, "notes_on_the_results": {"notes": ["On their own k-mesh, these sums have 0.76 states per eV and atom at the Fermi level."]}, "run_times": {"this_property": ["r²SCAN single point with band energies, 2 runs (14 atoms, 5×5×5 k-mesh): 14 s (bands at 16 k-points) and 23 s (bands at 35 k-points) on 4 vCPUs (AMD EPYC).", "r²SCAN single point with band energies, 3 runs (14 atoms, 5×5×5 k-mesh): from 14 s (bands at 72 k-points) to 54 s (bands at 320 k-points) on 16 vCPUs (AMD EPYC), summing to 1.7 min.", "BoltzTraP2, band interpolation and Boltzmann transport, 3 runs (14 atoms): from 3 s (9 bands, 16 irreducible k-points) to 3 s (10 bands, 72 irreducible k-points) on 4 vCPUs (Intel Xeon), summing to 9 s.", "Together these used 30 vCPU-minutes."]}}